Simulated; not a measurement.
{"series": "F at the O vacancy of amorphous Al₂O₃ in a stack of amorphous Al₂O₃ on amorphous InGaZn₄O₇, by its depth at interface 1, amorphous InGaZn₄O₇ under amorphous Al₂O₃", "what_changes": "its depth, and with it the local bonds and strain, which differ from site to site", "about": "These values are gathered from the members' own records, and the series may have further members that aren't given here. A pair of members is compared in the methods that have both. The methods disagree on it if two put it in opposite orders, each by more than any stated margin, and it's otherwise too close to tell if one is within that margin. Signs are counted likewise. A percentage is null where the mean size is within the margin. Agreement between methods doesn't show that they're right.", "quantities": [{"quantity": "the binding energy against the free atoms or radicals, in eV, with the Fermi level at mid-gap in amorphous InGaZn₄O₇", "methods_and_checks": ["Plane-wave PAW DFT, with waves that fade out about a cutoff of 510 eV and end at 561, the one k-point (¼, ¼, ¼) and 0.01 eV of Gaussian smearing. The meta-GGA r²SCAN and the screened hybrid HSE06 each relaxed all the atoms, at a fixed lattice. The learned potential PET-MAD proposed the forms. Each defect is in its lowest held charge, and a group such as OH is whole unless a note says otherwise. A layer's band edges are calculated apart, in the same functional on a k-mesh, and lined up by the potential at its inner atoms. They are the bulk material's, and lack a thin layer's confinement, though a monolayer's are those of the lone sheet. A crystal's have r²SCAN's shift from spin–orbit coupling, which nothing else has, and a glass's lie in the tails of its bands. Against 10 measured activation energies of H₂'s reaction with dangling bonds and of the H's loss, with zero-point terms, HSE06 was 0.35 eV off on average (16% of their size). That missed our marks, but beat predicting no change between like cases. The others' mean misses were: HISS 0.36 eV (17%), r²SCAN 0.39 eV (18%). At the Si and Ge of a channel, its barriers counted from H₂ in the gas were on average 0.33 eV too low (21%), and its energies to free an H atom 0.48 eV too high (18%). Some of the measured barriers count from H₂ dissolved in the oxide, which could move that first error by 0.1 eV (6%) either way. Those are all in Si, SiGe, SiC or SiO₂, and no other material's, passivant's or step's energy was checked. r²SCAN's anharmonic X–H stretches were on average 2.6% from 12 measured ones, some of them on free surfaces. That failed our check, as it did no better between like cases than predicting no change. Against 10 measured levels of dangling bonds at Si and SiC under SiO₂, HSE06 was 0.58 eV off on average (28% of the gap). That failed our check, as it did no better between like cases than predicting no change. On Si its +1/0 levels were on average 0.31 eV too low (28%), and its 0/−1 levels 0.13 eV too high (12%). On SiC those of a C adatom over a second-layer C, which may not be the measured centre, were 2.01 eV too high (62%). Against 46 measured levels of main-group defects in bulk crystals, placed in the middle of such stacks' channels, HSE06 gave a value for 43, and was 0.13 eV off on average (7% of the gap). That missed our marks, but beat predicting no change between like cases. Against 24 measured levels of transition metals placed likewise, HSE06 was 0.18 eV off on average (13% of the gap). That passed our check. Against 9 measured levels in insulators, which are less surely assigned, HSE06 gave a value for 7, and was 0.54 eV off on average (8% of the insulator's calculated gap), mostly too low. That missed our marks, but beat predicting no change between like cases. Against 36 measured valence offsets at insulators, HSE06 was 0.73 eV off on average (36% of their size), mostly too low. That missed our marks, but beat predicting no change between like cases. HSE06's isotropic hyperfine couplings were a median of 22% from 9 measured ones. That missed our marks, but beat predicting no change between like cases."], "members": [{"member": "at a depth of 0.1 Å (O255, which was bonded to two Al and two Zn)", "note": "At mid-gap HSE06 has the charge +2 when bare, and +1 with the passivant. Bare: In r²SCAN charge +2 lies 1.45 eV lower, by its relaxation alone, once the defect has moved to a site nearby, which isn't counted here.", "HSE06": 4.48, "HISS": 4.74, "r²SCAN": 5.14}, {"member": "at a depth of 0.7 Å (O94, which was bonded to two Al and one Zn)", "note": "At mid-gap HSE06 has the charge +2 when bare, and +1 with the passivant. Bare: In HSE06 these atoms have left their sites in the clean stack, by up to 2.1 Å: in charge +2, +1 and 0, Al163. The energies and levels of such a charge include that rearrangement. Bare: In charge +2 the atoms ended in different forms in HSE06 and r²SCAN, so part of their difference is one of structure.", "HSE06": 4.03, "HISS": 4.13, "r²SCAN": 4.57}, {"member": "at a depth of 1.9 Å (O101, which was bonded to four Al)", "note": "At mid-gap HSE06 has the charge +2 when bare, and +1 with the passivant.", "HSE06": 3.74, "HISS": 3.7, "r²SCAN": 4.44}, {"member": "at a depth of 5.2 Å (O250, which was bonded to three Al)", "note": "At mid-gap HSE06 has the charge +2 when bare, and +1 with the passivant. Bare: In r²SCAN charge +2 lies 0.43 eV lower, by its relaxation alone, once the defect has moved to a site nearby, which isn't counted here. Bare: In HSE06 these atoms have left their sites in the clean stack, by up to 1.8 Å: in charge +2, Al160. The energies and levels of such a charge include that rearrangement. With the passivant: In HSE06 these atoms have left their sites in the clean stack, by up to 1.7 Å: in charge +1, Al174 and O243. The energies and levels of such a charge include that rearrangement.", "HSE06": 3.7, "HISS": 3.72, "r²SCAN": 4.38}], "agreement": {"margin": 0.05, "all methods": {"on_each_member's_sign": {"agree": 4, "disagree": 0}, "on_each_pair's_order": {"agree": 5, "disagree": 0, "too_close_to_tell": 1}}, "HISS against HSE06": {"on_each_member's_sign": {"agree": 4, "disagree": 0}, "on_each_pair's_order": {"agree": 5, "disagree": 0, "too_close_to_tell": 1}, "mean_difference": 0.085, "mean_absolute_difference_as_percent_of_the_mean_size": 2.6, "mean_absolute_difference_in_changes_between_members_as_percent_of_their_mean_size": 37.3}, "r²SCAN against HSE06": {"on_each_member's_sign": {"agree": 4, "disagree": 0}, "on_each_pair's_order": {"agree": 5, "disagree": 0, "too_close_to_tell": 1}, "mean_difference": 0.645, "mean_absolute_difference_as_percent_of_the_mean_size": 16.2, "mean_absolute_difference_in_changes_between_members_as_percent_of_their_mean_size": 19.0}}}, {"quantity": "the energy that passivation takes up, in eV, with atoms exchanged with their elements and the Fermi level at mid-gap in amorphous InGaZn₄O₇", "methods_and_checks": ["Plane-wave PAW DFT, with waves that fade out about a cutoff of 510 eV and end at 561, the one k-point (¼, ¼, ¼) and 0.01 eV of Gaussian smearing. The meta-GGA r²SCAN and the screened hybrid HSE06 each relaxed all the atoms, at a fixed lattice. The learned potential PET-MAD proposed the forms. Each defect is in its lowest held charge, and a group such as OH is whole unless a note says otherwise. A layer's band edges are calculated apart, in the same functional on a k-mesh, and lined up by the potential at its inner atoms. They are the bulk material's, and lack a thin layer's confinement, though a monolayer's are those of the lone sheet. A crystal's have r²SCAN's shift from spin–orbit coupling, which nothing else has, and a glass's lie in the tails of its bands. Against 10 measured activation energies of H₂'s reaction with dangling bonds and of the H's loss, with zero-point terms, HSE06 was 0.35 eV off on average (16% of their size). That missed our marks, but beat predicting no change between like cases. The others' mean misses were: HISS 0.36 eV (17%), r²SCAN 0.39 eV (18%). At the Si and Ge of a channel, its barriers counted from H₂ in the gas were on average 0.33 eV too low (21%), and its energies to free an H atom 0.48 eV too high (18%). Some of the measured barriers count from H₂ dissolved in the oxide, which could move that first error by 0.1 eV (6%) either way. Those are all in Si, SiGe, SiC or SiO₂, and no other material's, passivant's or step's energy was checked. r²SCAN's anharmonic X–H stretches were on average 2.6% from 12 measured ones, some of them on free surfaces. That failed our check, as it did no better between like cases than predicting no change. Against 10 measured levels of dangling bonds at Si and SiC under SiO₂, HSE06 was 0.58 eV off on average (28% of the gap). That failed our check, as it did no better between like cases than predicting no change. On Si its +1/0 levels were on average 0.31 eV too low (28%), and its 0/−1 levels 0.13 eV too high (12%). On SiC those of a C adatom over a second-layer C, which may not be the measured centre, were 2.01 eV too high (62%). Against 46 measured levels of main-group defects in bulk crystals, placed in the middle of such stacks' channels, HSE06 gave a value for 43, and was 0.13 eV off on average (7% of the gap). That missed our marks, but beat predicting no change between like cases. Against 24 measured levels of transition metals placed likewise, HSE06 was 0.18 eV off on average (13% of the gap). That passed our check. Against 9 measured levels in insulators, which are less surely assigned, HSE06 gave a value for 7, and was 0.54 eV off on average (8% of the insulator's calculated gap), mostly too low. That missed our marks, but beat predicting no change between like cases. Against 36 measured valence offsets at insulators, HSE06 was 0.73 eV off on average (36% of their size), mostly too low. That missed our marks, but beat predicting no change between like cases. HSE06's isotropic hyperfine couplings were a median of 22% from 9 measured ones. That missed our marks, but beat predicting no change between like cases."], "members": [{"member": "at a depth of 0.1 Å (O255, which was bonded to two Al and two Zn)", "note": "At mid-gap HSE06 has the charge +2 when bare, and +1 with the passivant. Bare: In r²SCAN charge +2 lies 1.45 eV lower, by its relaxation alone, once the defect has moved to a site nearby, which isn't counted here.", "HSE06": -3.7, "HISS": -4.09, "r²SCAN": -4.29}, {"member": "at a depth of 0.7 Å (O94, which was bonded to two Al and one Zn)", "note": "At mid-gap HSE06 has the charge +2 when bare, and +1 with the passivant. Bare: In HSE06 these atoms have left their sites in the clean stack, by up to 2.1 Å: in charge +2, +1 and 0, Al163. The energies and levels of such a charge include that rearrangement. Bare: In charge +2 the atoms ended in different forms in HSE06 and r²SCAN, so part of their difference is one of structure.", "HSE06": -3.26, "HISS": -3.48, "r²SCAN": -3.72}, {"member": "at a depth of 1.9 Å (O101, which was bonded to four Al)", "note": "At mid-gap HSE06 has the charge +2 when bare, and +1 with the passivant.", "HSE06": -2.96, "HISS": -3.05, "r²SCAN": -3.59}, {"member": "at a depth of 5.2 Å (O250, which was bonded to three Al)", "note": "At mid-gap HSE06 has the charge +2 when bare, and +1 with the passivant. Bare: In r²SCAN charge +2 lies 0.43 eV lower, by its relaxation alone, once the defect has moved to a site nearby, which isn't counted here. Bare: In HSE06 these atoms have left their sites in the clean stack, by up to 1.8 Å: in charge +2, Al160. The energies and levels of such a charge include that rearrangement. With the passivant: In HSE06 these atoms have left their sites in the clean stack, by up to 1.7 Å: in charge +1, Al174 and O243. The energies and levels of such a charge include that rearrangement.", "HSE06": -2.92, "HISS": -3.07, "r²SCAN": -3.52}], "agreement": {"margin": 0.05, "all methods": {"on_each_member's_sign": {"agree": 4, "disagree": 0}, "on_each_pair's_order": {"agree": 5, "disagree": 0, "too_close_to_tell": 1}}, "HISS against HSE06": {"on_each_member's_sign": {"agree": 4, "disagree": 0}, "on_each_pair's_order": {"agree": 5, "disagree": 0, "too_close_to_tell": 1}, "mean_difference": -0.212, "mean_absolute_difference_as_percent_of_the_mean_size": 6.6, "mean_absolute_difference_in_changes_between_members_as_percent_of_their_mean_size": 36.7}, "r²SCAN against HSE06": {"on_each_member's_sign": {"agree": 4, "disagree": 0}, "on_each_pair's_order": {"agree": 5, "disagree": 0, "too_close_to_tell": 1}, "mean_difference": -0.57, "mean_absolute_difference_as_percent_of_the_mean_size": 17.8, "mean_absolute_difference_in_changes_between_members_as_percent_of_their_mean_size": 19.7}}}]}